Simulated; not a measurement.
{"title": "HBr replacing OH on (*Si)₃Si(OH), on Si(111), with one OH on each top Si atom", "sort": "exchange of an end group", "process": "chemical etching, by neutral molecules or atoms in a vacuum, with no ions, light or solvent", "equation": "(*Si)₃Si(OH) + HBr(g) → (*Si)₃SiBr + H₂O(g)", "notation": "A star marks an atom that is bound to the rest of the solid, a dot a dangling bond, and (g) one molecule or atom in the gas.", "surface": "Si(111), with one OH on each top Si atom.", "molecules": ["HBr, hydrogen bromide"], "series": [{"series": "A molecule breaks one of a surface atom's bonds (the proton's relay: none; the surface: Si(111), with one OH on each top Si atom; the site: 1; the bond: to OH; the atom's end groups: (OH); the atom's bonds to the solid: 3)", "what_changes": "the etchant", "here": "HBr"}, {"series": "A molecule breaks one of a surface atom's bonds (the etchant: HBr; the proton's relay: none; the atom's end groups: (OH); the atom's bonds to the solid: 3; the kind of bond: an end group's)", "what_changes": "the surface and its site", "here": "Si(111), with one OH on each top Si atom; site 1; (*Si)₃Si(OH); bond to OH"}], "method": {"slab": "The slab was cut from the bulk crystal, with 3 bilayers and an H-capped back. The lowest bilayer and its H are held. The best arrangements from annealing with the learned potential PET-MAD-S were at most 0.01 eV lower in DFT. For this record DFT relaxed all but the 27 held atoms of the slab's 81 (Si₅₄H₁₈O₉), in a periodic cell of 11.53 by 11.53 Å at 120° (1.15 nm²) that is 27.5 Å high. The cell's sides and the held atoms' places were set beforehand, with our DFT code, another plane-wave PAW code.", "dft": "Plane-wave PAW DFT in VASP 6.6.1, with a cutoff of 500 eV, a 2×2 mesh of k-points shifted from Γ by 0.5 and 0.5 of a step, Gaussian smearing of 0.01 eV and a dipole correction. Each gas is one molecule in a box, at the same cutoff. The PAW datasets are VASP's Br_GW, H_GW, O_GW_new and Si, whose projectors are applied in real space on slabs. Structures were converged on r²SCAN+rVV10's own forces, to 0.03 eV/Å unless a doubt says otherwise, by our optimiser, in which a learned potential only chooses the next point. Each energy is then a single point from a fresh start, with its total moment held at a whole number. Where a closed shell on a slab had orbitals that polarise easily, or a narrow gap, a start with opposed moments was tried too, and a triplet if that won, if the gap was narrow or, in r²SCAN+rVV10, if one atom had filled and empty levels close together. A molecule with a small gap was tried at other total moments. Other methods began from r²SCAN+rVV10's moments, and on a slab kept an open shell's total. The lowest state is given, and that search can miss a lower one. The values in HSE06-D3(BJ), rev-vdW-DF2 and RPBE are such single points on r²SCAN+rVV10's structures, and not those methods' own minima or saddles. RPBE has no dispersion term, so can put a state that dispersion binds, as it does a large adsorbed molecule, far too high. Short launches in RPBE start each run, seed its spins, and print the charges of r²SCAN+rVV10's orbitals, which they then hold still. Their energies and forces, of which VASP can warn, aren't used. HSE06's exact exchange is on VASP's coarser grid (PRECFOCK = Fast), which by an estimate puts about 1% of such cases off by 0.02 to 0.05 eV, or over 10% of a small value.", "search": "Paths were searched with the potential PET-MAD (PET-MAD-S 1.6, learned from r²SCAN without spin), with D3(BJ) added. From 1 choice of reacting atoms it relaxed 154 poses with the bonds half made, tried to climb from 4 of them to saddles, and drove the bonds from 16 other starts, and found 20 paths, repeats included. 3 of the lowest paths were then tried in DFT. The record gives one that runs downhill from the gas if there is one, and otherwise the lowest, preferring those without side reactions. Each saddle has a negative curvature in DFT, and was followed down on both sides. A lower path, or another reaction altogether, may exist. Any barrier between the gas and the path's start wasn't searched for in DFT. Beside those counts, a second search from 22 new starts, with another learned potential, offered DFT two further paths. The path that is given came from it. The lowest product was also sought by a second search, from new starts. Adsorbed forms were then sought again, by 113 relaxations on PET-MAD, this time also keeping those in which a proton passes to a base. DFT relaxed 2 of the new forms.", "clusters": "A value “on a cluster” is the slab's in HSE06-D3(BJ), plus the named method's less HSE06-D3(BJ)'s on H11BrOSi4, which is cut from each structure around the reacting atoms, with H on its 9 cut bonds. A gas is its own cluster. Those runs are PySCF's, all-electron and scalar-relativistic (X2C), with density fitting and no counterpoise correction. The functionals are in x2c-TZVPPall with added diffuse functions, and the VV10 and rVV10 terms are evaluated on densities that were converged without them. CCSD(T) is on restricted Hartree–Fock orbitals in x2c-TZVPPall, with a frozen core, and without the empty natural orbitals that MP2 and HSE06 hardly fill. MP2 adds those orbitals and the step to x2c-QZVPPall with diffuse functions, without extrapolating. Whatever the cluster leaves out, such as most of a molecule's binding by dispersion, stays the hybrid's. As a test of the cut, the change from r²SCAN+rVV10 to HSE06-D3(BJ) in the reaction energy differs by 0.06 eV between cluster and slab, or 20% of that value. In six steps of deposition, ωB97M-V's values on a cluster lay a mean 0.07 eV (6%) from its values on the whole slab in our DFT code, mostly binding more, and 0.19 eV (25%) for one adsorption.", "zero_point_terms": "They are harmonic, from the vibrations of 8 atoms at and around the reacting bonds, with all the others held. DFT's are from central differences of 0.03 Å, which soften the turning of an X–H, so that a free H₂'s or HF's reads up to about 200i cm⁻¹. "}, "known_errors": ["Where 17 saddles from the same search were set against experiments, mostly for small molecules on silicon and metals, r²SCAN+rVV10's energy from the gas was off by 0.38 eV on average (70% of their mean size), and too low in 16. Against seven measured activation energies of eliminations from silanes, halodisilanes and germanes in the gas, r²SCAN+rVV10 with zero-point terms was off by 0.18 eV on average (8%), and missed our mark on the changes between like reactions (0.28 eV off, or about 100% of their mean size). On those molecules ωB97M-V (7%) and CCSD(T) (5%) met our marks. The highest step of one atom's removal didn't predict the measured activation energies of eight whole etches of Si and SiO₂, and missed our mark. Three of those, all by halogens or their atoms, had a stage for which no path to a stable product was found, and the other five were off by 0.8 eV on average (about 80%). These checks, and any counts of repeated searches, are from calculations in our DFT code, another code. The quickest 26 of 28 steps that were searched afresh in both codes had the same sort of outcome, though in one a search found only a part of the path. Their r²SCAN+rVV10 barriers and other energies differed by a mean 0.018 eV (under 2%), and by at most 0.05 eV but for two reaction energies (0.13 and 0.28 eV), whose searches probably found different products. The other 2 weren't compared.", "In a random 44 steps with a whole barrier, a harder search from another seed moved that by a mean 0.04 eV (3%), and lowered no highest saddle by over 0.05 eV, but in two it found only a barrier 0.3 or 0.5 eV (5 or 48%) higher. Of eight with a partial or stray path, it lowered one by 1.05 eV (75% of those barriers' mean). Of 11 with no barrier, it gave a saddle in one. ", "Energies are electronic ones, extrapolated to no smearing, with no zero-point, thermal or entropy terms and no spin–orbit coupling. They hold for this slab and coverage, and the slab's size wasn't varied for this case.", "A lower adsorbed form may still lie nearby. "], "doubts": ["The full, ordered layer is an idealised ending.", "Some of these results are doubtful; see the notes after them."], "reacting_bonds": {"mechanism_searched": "The reacting Si atom gains Br, and the O atom from which it parts gains H.", "site_and_mechanism": "directly", "bonds_to_form": ["Si46–Br82", "O64–H83"], "bonds_to_break": ["Br82–H83", "Si46–O64"]}, "outcome": "One saddle was found on the path.", "values": [{"quantity": "barrier, for a later part of the step", "definition": "The energy of the saddle less that of the path's start.", "eV": {"r²SCAN+rVV10": 0.58, "CCSD(T) on a cluster": 0.59, "HSE06-D3(BJ)": 0.58, "rev-vdW-DF2": 0.48, "RPBE": 0.8, "ωB97M-V on a cluster": 0.54}, "agreement": "The slab's 3 methods with dispersion span 0.10 eV, or 17% of r²SCAN+rVV10's value.", "zero_point_term_to_add_eV": {"r²SCAN+rVV10": 0.05}}, {"quantity": "saddle's energy from the gas, for a later part of the step", "definition": "The energy of the saddle less that of the reactants apart. It's negative where the saddle lies below the gas's level.", "eV": {"r²SCAN+rVV10": -0.08, "CCSD(T) on a cluster": 0.13, "HSE06-D3(BJ)": -0.08, "rev-vdW-DF2": -0.17, "RPBE": 0.74, "ωB97M-V on a cluster": 0.0}, "agreement": "The slab's 3 methods with dispersion agree on the sign, and span 0.09 eV. RPBE, without dispersion, has the opposite sign to r²SCAN+rVV10. CCSD(T) on a cluster has the opposite sign to r²SCAN+rVV10.", "zero_point_term_to_add_eV": {"r²SCAN+rVV10": 0.16}}, {"quantity": "reverse barrier, for a part of the step", "definition": "The energy of the saddle less that of the path's end.", "eV": {"r²SCAN+rVV10": 0.45, "CCSD(T) on a cluster": 0.62, "HSE06-D3(BJ)": 0.5, "rev-vdW-DF2": 0.38, "RPBE": 0.55, "ωB97M-V on a cluster": 0.51}, "agreement": "The slab's 3 methods with dispersion span 0.12 eV, or 27% of r²SCAN+rVV10's value.", "zero_point_term_to_add_eV": {"r²SCAN+rVV10": 0.0}}, {"quantity": "adsorption energy", "definition": "The energy of the path's start less that of the reactants apart. It's negative where the gas binds, and includes a proton's move to a base. Only places near the reacting sites were searched.", "eV": {"r²SCAN+rVV10": -0.66, "CCSD(T) on a cluster": -0.46, "HSE06-D3(BJ)": -0.66, "rev-vdW-DF2": -0.65, "RPBE": -0.06, "ωB97M-V on a cluster": -0.54}, "agreement": "The slab's 3 methods with dispersion agree on the sign, and span 0.01 eV, or 2% of r²SCAN+rVV10's value. RPBE, without dispersion, has the same sign as r²SCAN+rVV10.", "zero_point_term_to_add_eV": {"r²SCAN+rVV10": 0.11}}, {"quantity": "reaction energy", "definition": "The energy of the products apart less that of the reactants apart. It's negative where the step releases energy. The surface after was relaxed from this path's end, and may not be in its lowest form.", "eV": {"r²SCAN+rVV10": -0.29, "CCSD(T) on a cluster": -0.34, "HSE06-D3(BJ)": -0.44, "rev-vdW-DF2": -0.33, "RPBE": -0.18, "ωB97M-V on a cluster": -0.34}, "agreement": "The slab's 3 methods with dispersion agree on the sign, and span 0.15 eV, or 52% of r²SCAN+rVV10's value. RPBE, without dispersion, has the same sign as r²SCAN+rVV10.", "zero_point_term_to_add_eV": {"r²SCAN+rVV10": 0.06}}, {"quantity": "reaction energy before anything leaves", "definition": "The energy of the path's end less that of the reactants apart.", "eV": {"r²SCAN+rVV10": -0.53, "CCSD(T) on a cluster": -0.49, "HSE06-D3(BJ)": -0.59, "rev-vdW-DF2": -0.55, "RPBE": 0.19, "ωB97M-V on a cluster": -0.51}, "agreement": "The slab's 3 methods with dispersion agree on the sign, and span 0.06 eV, or 11% of r²SCAN+rVV10's value. RPBE, without dispersion, has the opposite sign to r²SCAN+rVV10.", "zero_point_term_to_add_eV": {"r²SCAN+rVV10": 0.16}}, {"quantity": "desorption energy of what leaves", "definition": "The energy of the products apart less that of the path's end. It includes the surface's relaxation afterwards, and no barrier to it was searched for.", "eV": {"r²SCAN+rVV10": 0.24, "CCSD(T) on a cluster": 0.14, "HSE06-D3(BJ)": 0.15, "rev-vdW-DF2": 0.22, "RPBE": -0.37, "ωB97M-V on a cluster": 0.16}, "agreement": "The slab's 3 methods with dispersion agree on the sign, and span 0.09 eV, or 38% of r²SCAN+rVV10's value. RPBE, without dispersion, has the opposite sign to r²SCAN+rVV10.", "zero_point_term_to_add_eV": {"r²SCAN+rVV10": -0.1}}], "rate_constants": {"about": "log₁₀ of rates in s⁻¹ over one saddle at one site, by harmonic transition-state theory. Each takes its method's energies, and r²SCAN+rVV10's quantum vibrations of the atoms that the zero-point terms cover, with those under 50 cm⁻¹ raised to that. The spread is that of the methods with dispersion. It isn't the whole error, since tunnelling, other paths, anharmonic motion and the other atoms' entropy are left out. None is given where a barrier is too low for the theory, or from a molecule that the method binds by under 3kT. They haven't been checked against measurements, and aren't rates of growth or etching.", "tables": [{"of": "From the gas over the saddle. It's for a free site and an ideal gas at 1 Torr, and holds while adsorbed molecules mostly desorb again. None is given where they would mostly fill the site. That saddle is only a later part's, and an earlier one may lie higher.", "rates": [{"celsius": 25, "log10_per_second": {"r²SCAN+rVV10": 0.4, "CCSD(T) on a cluster": -3.1, "HSE06-D3(BJ)": 0.5, "rev-vdW-DF2": 1.9, "RPBE": -13.4, "ωB97M-V on a cluster": -1.0}, "spread_in_decades": 5.0}, {"celsius": 250, "log10_per_second": {"r²SCAN+rVV10": 0.8, "CCSD(T) on a cluster": -1.2, "HSE06-D3(BJ)": 0.8, "rev-vdW-DF2": 1.7, "RPBE": -7.1, "ωB97M-V on a cluster": 0.0}, "spread_in_decades": 2.9}, {"celsius": 600, "log10_per_second": {"r²SCAN+rVV10": 1.0, "CCSD(T) on a cluster": -0.2, "HSE06-D3(BJ)": 1.0, "rev-vdW-DF2": 1.5, "RPBE": -3.7, "ωB97M-V on a cluster": 0.6}, "spread_in_decades": 1.7}]}, {"of": "From the path's start over the saddle. The molecule can desorb instead, so this doesn't rank gases by how readily they react. That saddle is only a later part's, and an earlier one may lie higher.", "rates": [{"celsius": 25, "log10_per_second": {"r²SCAN+rVV10": 1.6, "CCSD(T) on a cluster": 1.4, "HSE06-D3(BJ)": 1.6, "rev-vdW-DF2": 3.3, "RPBE": null, "ωB97M-V on a cluster": 2.2}, "spread_in_decades": 1.9}, {"celsius": 250, "log10_per_second": {"r²SCAN+rVV10": 6.2, "CCSD(T) on a cluster": 6.1, "HSE06-D3(BJ)": 6.3, "rev-vdW-DF2": 7.2, "RPBE": null, "ωB97M-V on a cluster": 6.6}, "spread_in_decades": 1.1}, {"celsius": 600, "log10_per_second": {"r²SCAN+rVV10": 8.7, "CCSD(T) on a cluster": 8.6, "HSE06-D3(BJ)": 8.7, "rev-vdW-DF2": 9.3, "RPBE": null, "ωB97M-V on a cluster": 8.9}, "spread_in_decades": 0.7}]}, {"of": "Backwards from the path's end over the saddle. The molecule can desorb instead, so this doesn't rank gases by how readily they react. That saddle is only a later part's, and an earlier one may lie higher.", "rates": [{"celsius": 25, "log10_per_second": {"r²SCAN+rVV10": 4.2, "CCSD(T) on a cluster": null, "HSE06-D3(BJ)": null, "rev-vdW-DF2": 5.4, "RPBE": null, "ωB97M-V on a cluster": null}}, {"celsius": 250, "log10_per_second": {"r²SCAN+rVV10": 7.3, "CCSD(T) on a cluster": null, "HSE06-D3(BJ)": null, "rev-vdW-DF2": null, "RPBE": null, "ωB97M-V on a cluster": null}}]}]}, "notes": ["A separate search over sites and conformers found no product of this equation alone that lies more than 0.05 eV below this path's."], "states": {"about": "All of these are r²SCAN+rVV10's, unless a key names another method. An atom's number is its place in the cell, and a bonded neighbour is any atom within about 1.3 times the sum of the covalent radii, which at a saddle can be a mere contact. Energies count from the surface before the step, with any arriving gas far away. An imaginary wavenumber is from DFT's curvature along a direction that the optimiser's model gave, so its size is roughly a lower limit. Stiff vibrations are the harmonic ones above 1300 cm⁻¹, of the atoms around the reacting bonds alone. A slab's gap and edges are those of the whole thin slab at its k-points, surface states and underside included, so they aren't the material's own. Those points omit Γ, so they can overstate even the slab's gap, and serve only to compare states. Where a molecule has no bound empty level, its LUMO is a state of its box. The dipole is the whole cell's, and is positive where its positive end is on top. Bader's charges are left out where their basins were doubtful, and on a slab with covalent bonds between like atoms, where their signs can mislead. Hirshfeld's are on another scale, and are usually several times smaller. ", "in_order": [{"state": "the surface before the step", "is": "a minimum", "lengths_Å": {"Si46–O64": 1.67}, "stiff_vibrations_per_cm": [3772], "bonded_neighbours_Å": {"Si46": "O64 1.67, Si45 2.34, Si37 2.35, Si43 2.35", "O64": "H65 0.96, Si46 1.67"}, "hirshfeld_charges_e": {"Si46": 0.15, "O64": -0.3}, "gap_eV": {"r²SCAN+rVV10": 1.3, "HSE06-D3(BJ)": 1.74}, "band_edges_from_the_vacuum_eV": {"r²SCAN+rVV10": {"highest_filled": -4.56, "lowest_empty": -3.26}, "HSE06-D3(BJ)": {"highest_filled": -4.91, "lowest_empty": -3.17}}, "dipole_e_Å": 0.24}, {"state": "the arriving gas", "is": "a molecule of HBr", "lengths_Å": {"Br82–H83": 1.42}, "stiff_vibrations_per_cm": [2650], "bonded_neighbours_Å": {"Br82": "H83 1.42", "H83": "Br82 1.42"}, "hirshfeld_charges_e": {"Br82": -0.09, "H83": 0.09}, "homo_lumo_gap_eV": {"r²SCAN+rVV10": 6.77, "HSE06-D3(BJ)": 7.31}}, {"state": "the path's start", "is": "a minimum", "energy_eV": -0.66, "lengths_Å": {"Si46–Br82": 3.99, "O64–H83": 1.08, "Br82–H83": 1.85, "Si46–O64": 1.78}, "stiff_vibrations_per_cm": [1474, 1921, 3330], "bonded_neighbours_Å": {"Si46": "O64 1.78, Si37 2.33, Si43 2.35, Si45 2.36", "O64": "H65 0.99, H83 1.08, Si46 1.78", "Br82": "H83 1.85", "H83": "O64 1.08, Br82 1.85"}, "hirshfeld_charges_e": {"Si46": 0.15, "O64": -0.15, "Br82": -0.23, "H83": 0.09}, "gap_eV": {"r²SCAN+rVV10": 1.3, "HSE06-D3(BJ)": 1.73}, "dipole_e_Å": -0.28}, {"state": "the saddle", "is": "a saddle", "energy_eV": -0.08, "lengths_Å": {"Si46–Br82": 2.82, "O64–H83": 0.99, "Br82–H83": 3.09, "Si46–O64": 1.92}, "angles_deg": {"H83–Br82–Si46": 50, "O64–Si46–Br82": 71, "Br82–H83–O64": 67, "Si46–O64–H83": 114}, "stiff_vibrations_per_cm": [1664, 2946, 3215], "bonded_neighbours_Å": {"Si46": "O64 1.92, Si43 2.35, Si37 2.38, Si45 2.42, Br82 2.82", "O64": "H83 0.99, H65 1.01, Si46 1.92", "Br82": "Si46 2.82", "H83": "O64 0.99"}, "hirshfeld_charges_e": {"Si46": 0.15, "O64": -0.17, "Br82": -0.19, "H83": 0.14}, "gap_eV": {"r²SCAN+rVV10": 1.3, "HSE06-D3(BJ)": 1.73}, "dipole_e_Å": -0.04}, {"state": "the path's end", "is": "a minimum", "energy_eV": -0.53, "lengths_Å": {"Si46–Br82": 2.29, "O64–H83": 0.97, "Br82–H83": 3.72, "Si46–O64": 3.36}, "stiff_vibrations_per_cm": [1616, 3604, 3670], "bonded_neighbours_Å": {"Si46": "Br82 2.29, Si45 2.34, Si37 2.36, Si43 2.36", "O64": "H83 0.97, H65 0.97", "Br82": "Si46 2.29", "H83": "O64 0.97"}, "hirshfeld_charges_e": {"Si46": 0.09, "O64": -0.3, "Br82": -0.05, "H83": 0.1}, "gap_eV": {"r²SCAN+rVV10": 1.33, "HSE06-D3(BJ)": 1.76}, "dipole_e_Å": 0.01}, {"state": "the surface after the step", "is": "a minimum", "lengths_Å": {"Si46–Br82": 2.28}, "bonded_neighbours_Å": {"Si46": "Br82 2.28, Si45 2.34, Si37 2.35, Si43 2.35", "Br82": "Si46 2.28"}, "hirshfeld_charges_e": {"Si46": 0.07, "Br82": -0.07}, "gap_eV": {"r²SCAN+rVV10": 1.31, "HSE06-D3(BJ)": 1.75}, "band_edges_from_the_vacuum_eV": {"r²SCAN+rVV10": {"highest_filled": -4.81, "lowest_empty": -3.51}, "HSE06-D3(BJ)": {"highest_filled": -5.17, "lowest_empty": -3.43}}, "dipole_e_Å": 0.08}, {"state": "the leaving gas", "is": "a molecule of H₂O", "lengths_Å": {"O64–H83": 0.96}, "stiff_vibrations_per_cm": [1633, 3779, 3883], "bonded_neighbours_Å": {"O64": "H83 0.96, H65 0.96", "H83": "O64 0.96"}, "hirshfeld_charges_e": {"O64": -0.31, "H83": 0.15}, "homo_lumo_gap_eV": {"r²SCAN+rVV10": 7.2, "HSE06-D3(BJ)": 7.96}}]}, "structures": {"about": "Positions in Å of the reacting groups and the atoms that hold them, with the vacuum along +z. The minima and saddles are r²SCAN+rVV10's. The slab is periodic in its plane, so two bonded atoms may be printed a cell apart.", "the path's start": "Si37 5.83 5.53 13.63; Si43 1.89 5.55 13.82; Si45 3.86 2.20 13.86; Si46 3.90 4.50 14.42; O64 4.22 4.78 16.14; H65 4.58 5.67 16.37; Br82 2.28 3.48 17.91; H83 3.51 4.38 16.87", "the saddle": "Si37 5.78 5.53 13.73; Si43 1.88 5.55 13.77; Si45 3.81 2.29 13.91; Si46 3.82 4.59 14.68; O64 4.02 5.76 16.20; H65 4.78 6.43 16.24; Br82 2.91 3.26 17.00; H83 3.20 6.28 16.41", "the path's end": "Si37 5.77 5.56 13.89; Si43 1.91 5.56 13.89; Si45 3.85 2.19 13.72; Si46 3.84 4.37 14.54; O64 3.85 6.80 16.87; H65 4.62 7.37 16.98; Br82 3.83 3.74 16.75; H83 3.07 7.37 16.98"}, "notes_on_the_results": {"doubts": ["At the path's start Br82–H83 parted already. No saddle was located for that, and one may lie higher."]}, "run_times": ["search for the step's paths with the learned potential PET-MAD and D3(BJ) (83 atoms): 1,193 s on 16 vCPUs (AMD EPYC).", "starts for a second search with the learned potential PET-MAD and D3(BJ) (83 atoms): 266 s on 8 vCPUs (AMD EPYC).", "searches for saddles and their ends with a learned potential, and not DFT (83 atoms): 24 s on one shared H100.", "single points on a second search's paths with the learned potential PET-MAD and D3(BJ) (83 atoms): 100 s on 4 vCPUs (AMD EPYC).", "search for the lowest product with the learned potential PET-MAD and D3(BJ) (83 atoms): 178 s on 16 vCPUs (Intel Xeon).", "first guesses at the step's saddles with the learned potential PET-MAD and D3(BJ) (83 atoms): 371 s on 16 vCPUs (AMD EPYC).", "relaxations with a learned potential, and not DFT (80 atoms): 7 s on one shared H100.", "checks of the proposed structures with the learned potential PET-MAD and D3(BJ) (83 atoms): 33 s on 8 vCPUs (AMD EPYC).", "search for adsorbed complexes with the learned potential PET-MAD and D3(BJ) (83 atoms): 715 s on 16 vCPUs (AMD EPYC).", "single points of a molecule or a capped cluster in HSE06-D3(BJ), ωB97M-V, r²SCAN+rVV10, in a triple-zeta basis, in PySCF, 7 runs (2 to 17 atoms): 7 to 95 s each on 8 vCPUs (AMD EPYC).", "CCSD(T) of a molecule or a capped cluster in a triple-zeta basis, with MP2 in a quadruple-zeta one, in PySCF, 4 runs (2 to 15 atoms): 5 to 128 s each on 8 vCPUs (AMD EPYC).", "CCSD(T) of a molecule or a capped cluster in a triple-zeta basis, with MP2 in a quadruple-zeta one, in PySCF, 3 runs (17 atoms): 194 to 379 s each on 16 vCPUs (AMD EPYC)."]}